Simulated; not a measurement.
{"formula": "PbSO4", "space_group": "Pnma", "property": "the electronic and static permittivities, Born charges and optical vibrations at Γ", "method": {"name": "a repeat of the dielectric response, starting from the crystal as relaxed in r²SCAN", "program": "VASP 6.6.1", "run_in": "r²SCAN", "the_first_calculation_was_run_in": "r²SCAN", "as_run": ["VASP calculated the response to a field from finite fields, and the vibrations at Γ from displacements in r²SCAN, for the crystal as our DFT code relaxed it."], "by_quantity": ["birefringence: r²SCAN, of the electrons alone, at long wavelengths; in size", "refractive index: r²SCAN, of the electrons alone, at long wavelengths"], "the_first_calculation_in_general": "Perturbation theory gives the electronic permittivity and, except in most magnets, the Born charges. Where it can't take the ground state's functional, another stands in. Harmonic vibrations give the ions' part. Against measurements, r²SCAN's electronic permittivity was typically 5% off (HSE06's 2%), at worst 31% high or 66% low, and the top frequency 3%. Across 120 crystals, r²SCAN's static permittivity was typically 4% off below 20, and 21% above. Our DFT code gives the electrons' response and force constants. A repeat uses VASP. Our own scripts take slopes where runs give only forces or Berry phases, impose symmetry and sum rules, find the modes, and apply Gonze and Lee's formulas.", "caveats": ["VASP's response to a field is on a fixed k-mesh, and unlike our DFT code's has no test of its own error."]}, "notes": ["VASP calculated the response to a field from finite fields, and the vibrations at Γ from displacements in r²SCAN, for the crystal as our DFT code relaxed it.", "VASP's response to a field is on a fixed k-mesh, and unlike our DFT code's has no test of its own error. We set its finite fields up to 2.5 times as strong as those from which VASP warns of tunnelling."], "caution": "Some of these results are doubtful; see the notes after them.", "values": {"electronic_permittivity": 3.51, "static_permittivity": 43.2, "refractive_index": 1.874, "birefringence": 0.019, "lowest_optical_vibration_at_Γ_in_cm⁻¹": -13, "highest_vibration_at_Γ_without_the_longitudinal_shift_in_cm⁻¹": 1196, "highest_vibration_at_Γ_with_the_longitudinal_shift_in_cm⁻¹": 1209}, "structure": {"cell": {"a": 8.455, "b": 5.417, "c": 6.983}, "sites": [["Pb", "4c", 0.1914, 0.25, 0.1696], ["S", "4c", 0.065, 0.25, 0.6822], ["O", "4c", 0.1958, 0.25, 0.5408], ["O", "4c", 0.4087, 0.25, 0.9082], ["O", "8d", 0.0815, 0.0264, 0.8059]], "relaxed_in": "r²SCAN", "starting_structure": "a measured one from the Crystallography Open Database"}, "notes_on_the_results": {"notes": ["Electronic permittivity ε∞, with the ions held: 3.55 along a, 3.50 along b and 3.48 along c, with a mean of 3.51. Well below the gap and above the vibrations, the mean gives a refractive index of 1.874, and the birefringence is 0.019.", "Born charges in e, as means over directions: Pb +3.49 (principal values +3.21, +3.32 and +3.94), S +3.84 (principal values +3.62, +3.64 and +4.25), O1 −1.78 (principal values −2.76, −1.41 and −1.18), O2 −1.68 (principal values −2.88, −1.15 and −1.01), O3 −1.93 (principal values −2.71, −1.67 and −1.42).", "Static permittivity, with the ions free and the cell held: 31.9 along a, 72.7 along b and 25.2 along c, with a mean of 43.2. VASP's static permittivity is only rough, since a small error in the forces would change it by more than a fifth, but it's compared all the same. Of the 39.7 that the ions add to the mean, 21.4 comes from the vibration at 35 cm⁻¹ (kinetic energy 62% O, 24% Pb and 14% S), 6.89 from that at 82 cm⁻¹ (46% O, 37% Pb and 18% S) and 3.65 from that at 72 cm⁻¹ (55% Pb, 31% O and 14% S). No mean frequency of the polar vibrations is given, since the lowest vibration came out imaginary.", "Optical vibrations at Γ, without the longitudinal shift, run from 13i to 1196 cm⁻¹, and number 69. The lowest one's kinetic energy is 84% Pb and 16% O, and the highest one's 55% O and 45% S. With the field that a long polar wave brings, the highest frequency in any direction is 1209 cm⁻¹.", "The lowest frequency is too near zero to tell whether the crystal would distort, since for such a vibration a real one under 20 cm⁻¹ can't be told from an imaginary one."], "on_the_method": {"caveats": ["No mean frequency of the polar vibrations is given, since the lowest vibration came out imaginary.", "The lowest frequency is too near zero to tell whether the crystal would distort, since for such a vibration a real one under 20 cm⁻¹ can't be told from an imaginary one."]}}, "run_times": {"this_calculation": ["VASP, r²SCAN finite-field permittivity and Born charges with their ground state (24 atoms, 36 k-points): 43 min on 16 vCPUs (AMD EPYC).", "VASP, r²SCAN forces in one displaced cell for Γ phonons, 22 runs (24 atoms, 36 k-points): 2.3 to 7.4 min each on 16 vCPUs, summing to 87 min.", "Together these used 35 vCPU-hours."]}}